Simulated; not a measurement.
{"formula": "HfZrAuZn", "space_group": "Amm2", "property": "optical response and colour of a metal", "method": {"name": "r²SCAN", "program": "dft", "known_error": "In our tests on 21 metals, its reflectance near 633 nm missed the measured one by 4 percentage points in the median, but by 19 to 28 in copper, TiN and AuAl₂, and in an earlier test by 38 in VN."}, "notes": ["The spectrum is that of independent particles, without local fields or spin–orbit coupling. The free electrons' damping isn't calculated, but taken as 0.1 eV. The transitions between bands are smeared by 0.1 eV, and their lifetimes, which would smooth peaks and dips, are left out.", "A reflectance is a flat surface's at normal incidence, and the colour is that of its mirror reflection in daylight. They and ε are means over polarisations. The film is free-standing and has that mean ε, and the sunlight is AM1.5G. The sphere is far smaller than the wavelength, and a value for a range is a mean over photon energy.", "r²SCAN puts the filled d bands of Au too high, so any transitions from them begin too low, in a true metal by some tenths of an eV.", "The lowest plasmon is taken as the first energy at which ε₁ rises through zero with an ε₂ under 2, or under 5 if that zero is sharp. The strongest peak of energy loss can lie far higher. Over 8 eV ε₁ often grazes zero, so the plasmon can be many eV wide, and another zero could have counted. Its energy hasn't been tested against measurement."], "values": {"unscreened_plasma_energy_of_free_electrons_eV": 3.83, "least_unscreened_plasma_energy_over_polarisations_eV": 2.56, "polarisation_of_plasmon_and_onset": "along a", "lowest_plasmon_eV": 14.55, "interband_onset_eV": null, "reflectance_percent": {"450 nm": 42, "550 nm": 46, "633 nm": 53, "650 nm": 54}, "permittivity_at_633_nm": {"ε1": -2.9, "ε2": 15}, "interband_ε2": {"0.5 eV": 58, "0.75 eV": 44, "1 eV": 35, "1.25 eV": 24, "1.5 eV": 21, "2 eV": 14, "3 eV": 10, "5 eV": 6.8}, "plasmonic_quality_−ε1/ε2_at_633_nm": 0.2, "colour_CIELAB": {"L*": 75, "a*": 3, "b*": 6, "C*": 6}, "sunlight_absorbed_by_an_opaque_piece_percent": 44, "daylight_through_a_10_nm_film_percent": 34, "width_of_hyperbolic_range_eV": 0.0, "absorption_of_a_small_sphere_in_water_um2_per_um3": {"400 to 700 nm": 19, "700 to 1350 nm": 6.2}, "mean_interband_ε2_from_800_to_2500_nm": 35}, "structure": {"cell": {"a": 4.214, "b": 3.371, "c": 10.828}, "sites": [["Hf", "2a", 0, 0, 0], ["Zr", "2b", 0.5, 0, 0.3204], ["Au", "2b", 0.5, 0, 0.5905], ["Zn", "2a", 0, 0, 0.7381]], "relaxed_in": "r²SCAN", "starting_structure": "a calculated one from the Alexandria database"}, "ground_state": {"method": "r²SCAN", "program": "dft", "energy_above_hull_meV_per_atom": 71, "magnetic_order": "none"}, "notes_on_the_results": {"notes": ["The free electrons' plasma energy is 3.83 eV (4.4 along a, 4.3 along b and 2.6 along c). The plasmon is given for light polarised along a, where the crystal conducts best. That polarisation's ε₁ first rises through zero at 1.51 eV, but with an ε₂ of 16 that is too damped to count as a plasmon. The lowest zero that is sharp, or has little loss, is the plasmon at 14.55 eV.", "Up to 8 eV, the mean ε₂ of the transitions between bands has a local peak of 9.6 at 7.2 eV. For light polarised along a, the ε₂ of the transitions between bands is already over 1 at 0.3 eV, the lowest energy that is looked at, so no onset is given. A clear window, in which it stays under 1 just above the plasmon, is looked for only where the plasmon lies under 5 eV.", "At 633 nm, by axis, ε is 0.48 + 13i along a, −2.7 + 15i along b and −6.6 + 16i along c. Depending on the polarisation, it reflects 45% along a, 53% along b and 60% along c, a contrast of 14 points by the unrounded values.", "The absorption of a small sphere of it in water has no strong, clear peak between 0.5 and 5 eV, but rises to 58 μm² per μm³ by 5 eV. The sphere's plasmon needs ε₁ near −3.5 and a small ε₂.", "From 1.90 eV to 4.95 eV, ε₁ is negative for one polarisation and positive for another, and that is the widest of several such stretches. But to count as hyperbolic it has to be larger in size than ε₂ in both, and no such range is 0.05 eV wide. Within that stretch it comes nearest at 3.04 eV, where ε is 4.5 + 11i along a, −3.5 + 11i along b and 3.1 + 8.6i along c."]}, "run_times": {"this_property": ["r²SCAN single point with independent-particle optics (4 atoms, 756 k-points, 378-point k-mesh for the optics, 70 bands, k·p interpolation between the k-points): 26 s on 4 vCPUs (AMD EPYC)."]}}